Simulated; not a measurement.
{"material": "ZrO2 with Ce on 6.25% of the cation sites, as a (111) film at +1% biaxial strain", "wanted": "its permittivity, stiffness and piezoelectric constants", "series": ["Fluorite oxides with 2 Ce on cation sites, in a cell of 32 formula units, as a (111) film at +1% strain: the host changes", "ZrO2 with 2 X on cation sites, in a cell of 32 formula units, as a (111) film at +1% strain: the element X changes", "ZrO2 with 2 Ce on cation sites, in a cell of 32 formula units, as a (111) film: the strain changes"], "method": "Plane-wave PAW DFT in our DFT code, at 0 K, in a neutral periodic cell of 32 formula units, Zr30Ce2O64, with a smooth cutoff centred at 570 eV (510 in HSE06). Structures were searched with the learned potential PET-MAD, and relaxed on the forces of r²SCAN+rVV10. The cations are in one fixed quasi-random arrangement. The search for the tetragonal phase leans against forms in which Hf and Zr lose their eighth bond, so such a form can lie lower. The film is a bulk cell with no surfaces, whose plane is held at this strain from the same composition's stress-free polar phase (positive is tensile). It can stretch and shear out of that plane. The other phases are clamped to that plane, each in the lowest of the orientations that fit it best. One that wasn't found may last in an orientation that fits less well. Values in r²SCAN, PBEsol and LDA are each relaxed again in that functional, on its own lattice. Gaps are between the last filled and the first empty level on four k-points that include Γ, after a search for lower electronic states, and HSE06's are on the r²SCAN+rVV10 structures. Optical permittivities and Born charges are by perturbation theory, on k-points that our DFT code refines. The ions' harmonic response, the stiffness and the Berry phases are by finite differences on the k-point (¼, ¼, ¼).", "definitions": "Permittivities are relative and at fixed strain, stiffnesses are at fixed field, and piezoelectric constants are the proper ones. All are those of one domain, with no part from moving walls, hopping defects or a change of phase. Axes 1, 2 and 3 are x, y and z, which lie along or near each cell's a, b and c. In the polar phase a is the long axis, and c points along the polarisation as counted from the fluorite structure. The tetragonal phase has a cell like the fluorite's, and its fourfold axis is that of its largest shift, which is usually a. d33f is along the normal of the film, with the plane across it clamped. A mean is a third of the trace. Stiffnesses are the slopes of the stress in the strained state, and C13 is that of σ3. The effective polar frequency is that at which one vibration with all the Born charges' strength would give the ions' part of the permittivity. The shifts are means along axis 3, for a field or a strain along it, and linearity is tested only there. Coordinations are Hoppe's effective ones.", "known_errors": ["Mean errors of r²SCAN+rVV10 against measurements at room temperature, with marks that were set beforehand: monoclinic and polar fluorites' static permittivity, 17% on 4 values (mark 25%); bulk yttria-stabilised zirconia's static permittivity, 21% on 4 values (mark 20%) and 44% on 1 change with doping, which misses; doped tetragonal and cubic films' static permittivity, 41% on 6 values (mark 25%), which misses; yttria-stabilised zirconia's optical permittivity, 9% on 1 value (mark 10%).", "For HfO2 and its alloys alone, the sizes were off by these amounts: static permittivity −31 to +145% (8 values).", "For ZrO2 and its alloys alone, the sizes were off by these amounts: static permittivity −11 to +27% (6 values); optical permittivity +9% (1 value).", "Laboratories differ by up to about half on these permittivities. Stiffnesses, piezoelectric constants, strained films and uncompensated vacancies weren't checked against measurements.", "Against denser k-meshes, in one or two doped cells, the semilocal permittivities, stiffnesses and e33 moved by 0.2% at most, and the shears' e by under 2%, but the one k-point splits tetragonal HfO2's two equal principal values by up to 6%.", "In 16 polar cells VASP, along our DFT code's patterns of shifts, differed on average by 2.9% in the ions' part of ε33, 3.7% in e33 and 0.6% in C33.", "In 3 doped hafnias, the standard deviation between two or three quasi-random arrangements was 0 to 2% in the monoclinic phase's mean static permittivity, 1 to 5% in the polar one's, 18 to 39% in the tetragonal one's and 7 to 43% in e33.", "In 5 doped zirconias, the standard deviation between two or three quasi-random arrangements was 0 to 1% in the monoclinic phase's mean static permittivity, 1 to 10% in the polar one's, 2 to 7% in the tetragonal one's and 3 to 32% in e33."], "phases": {"polar orthorhombic (Pca2₁)": {"mean_static_permittivity": {"r²SCAN+rVV10": 27.5, "r²SCAN": 28.5, "PBEsol": 29.0, "LDA": 27.0}, "static_permittivity_normal_to_the_film": {"r²SCAN+rVV10": 27.0, "r²SCAN": 28.0, "PBEsol": 28.4, "LDA": 26.5}, "static_permittivity_11_22_33": {"r²SCAN+rVV10": [22.9, 29.4, 30.3], "r²SCAN": [23.4, 30.8, 31.4], "PBEsol": [24.3, 31.6, 31.2], "LDA": [22.9, 29.1, 29.1]}, "mean_optical_permittivity": {"r²SCAN+rVV10": 5.18, "r²SCAN": 5.16, "PBEsol": 5.67, "LDA": 5.65}, "e33_C_per_m2": {"r²SCAN+rVV10": -1.62, "r²SCAN": -1.47, "PBEsol": -1.51, "LDA": -1.68}, "e31_C_per_m2": {"r²SCAN+rVV10": -1.97, "r²SCAN": -2.32, "PBEsol": -1.8, "LDA": -1.31}, "e32_C_per_m2": {"r²SCAN+rVV10": -1.95, "r²SCAN": -1.97, "PBEsol": -1.82, "LDA": -1.69}, "e15_C_per_m2": {"r²SCAN+rVV10": -0.28, "r²SCAN": -0.34, "PBEsol": -0.27, "LDA": -0.16}, "e24_C_per_m2": {"r²SCAN+rVV10": 0.74, "r²SCAN": 0.74, "PBEsol": 0.79, "LDA": 0.8}, "d33f_pm_per_V": {"r²SCAN+rVV10": -2.3, "r²SCAN": -2.51, "PBEsol": -2.01, "LDA": -1.59}, "C11_C22_C33_GPa": {"r²SCAN+rVV10": [331, 373, 365], "r²SCAN": [303, 371, 368], "PBEsol": [323, 363, 355], "LDA": [364, 383, 369]}, "C23_C13_C12_GPa": {"r²SCAN+rVV10": [122, 97, 127], "r²SCAN": [121, 88, 115], "PBEsol": [122, 100, 128], "LDA": [131, 119, 149]}, "C44_C55_C66_GPa": {"r²SCAN+rVV10": [82, 76, 111], "r²SCAN": [80, 69, 105], "PBEsol": [76, 71, 106], "LDA": [81, 80, 116]}, "gap_eV": {"r²SCAN+rVV10": 2.33, "r²SCAN": 2.29, "PBEsol": 2.05, "LDA": 2.11, "HSE06": 3.93}, "lattice_constants_A": {"r²SCAN+rVV10": [5.31, 5.111, 5.129], "r²SCAN": [5.327, 5.122, 5.143], "PBEsol": [5.294, 5.1, 5.116], "LDA": [5.248, 5.067, 5.078]}, "what_explains_them_in_r²SCAN+rVV10": {"angles_deg": [90.7, 90.7, 90.6], "volume_per_cation_site_A3": 34.79, "density_g_per_cm3": 6.027, "by_element": {"Ce": {"coordination": 6.7, "bond_A": 2.271, "bader_charge_e": 2.41, "mean_born_charge_e": 5.52, "shift_against_O_pm_per_MV_per_cm": 1.32, "shift_against_O_pm_per_percent_of_strain": -1.81}, "Zr": {"coordination": 6.7, "bond_A": 2.154, "bader_charge_e": 2.69, "mean_born_charge_e": 5.4, "shift_against_O_pm_per_MV_per_cm": 1.03, "shift_against_O_pm_per_percent_of_strain": -1.16}, "O": {"coordination": 3.4, "bond_A": 2.159, "bader_charge_e": -1.34, "mean_born_charge_e": -2.71}}, "mean_stress_in_the_plane_GPa": 3.6, "anions'_mean_polar_shift_A": 0.269, "effective_polar_frequency_per_cm": 288, "ions'_part_of_the_permittivity_33": {"linear": 25.1, "between fields of ±1 MV/cm": 25.2}, "with_the_ions_clamped": {"e33_C_per_m2": 0.65, "C33_GPa": 408}, "ions'_part_of_e33_C_per_m2": {"linear": -2.27, "between strains of ±0.5%": -2.27}}}, "tetragonal (P4₂/nmc)": {"orientation": "It has its fourfold axis at about 55° to the film's normal.", "mean_static_permittivity": {"r²SCAN+rVV10": 54.0, "r²SCAN": 67.5, "PBEsol": 56.8, "LDA": 43.3}, "static_permittivity_normal_to_the_film": {"r²SCAN+rVV10": 38.9, "r²SCAN": 41.5, "PBEsol": 40.4, "LDA": 34.8}, "static_permittivity's_principal_values": {"r²SCAN+rVV10": [19.1, 51.5, 91.4], "r²SCAN": [19.0, 55.2, 128.3], "PBEsol": [20.5, 53.7, 96.2], "LDA": [21.0, 45.7, 63.2]}, "mean_optical_permittivity": {"r²SCAN+rVV10": 5.21, "r²SCAN": 5.19, "PBEsol": 5.72, "LDA": 5.73}, "gap_eV": {"r²SCAN+rVV10": 2.69, "r²SCAN": 2.63, "PBEsol": 2.41, "LDA": 2.49, "HSE06": 4.23}, "lattice_constants_A": {"r²SCAN+rVV10": [5.248, 5.118, 5.123], "r²SCAN": [5.269, 5.13, 5.134], "PBEsol": [5.225, 5.106, 5.111], "LDA": [5.166, 5.07, 5.075]}, "share_of_Hf_and_Zr_with_eight_bonds_of_those_that_vacancies_allow": {"r²SCAN+rVV10": 1.0, "r²SCAN": 1.0, "PBEsol": 1.0, "LDA": 1.0}, "what_explains_them_in_r²SCAN+rVV10": {"angles_deg": [90.7, 91.5, 91.3], "volume_per_cation_site_A3": 34.37, "density_g_per_cm3": 6.1, "by_element": {"Ce": {"coordination": 7.5, "bond_A": 2.296, "bader_charge_e": 2.42, "mean_born_charge_e": 5.42, "shift_against_O_pm_per_MV_per_cm": 1.65}, "Zr": {"coordination": 6.5, "bond_A": 2.155, "bader_charge_e": 2.69, "mean_born_charge_e": 5.46, "shift_against_O_pm_per_MV_per_cm": 2.76}, "O": {"coordination": 3.3, "bond_A": 2.163, "bader_charge_e": -1.34, "mean_born_charge_e": -2.73}}, "mean_stress_in_the_plane_GPa": 2.6, "anions'_mean_tetragonal_shift_along_a_b_c_A": [0.27, 0.0, 0.03], "effective_polar_frequency_per_cm": 196, "ions'_part_of_the_permittivity_33": {"linear": 66.0, "between fields of ±1 MV/cm": 65.5}}}, "monoclinic (P2₁/c)": {"orientation": "It has its long axis (when stress-free) at about 55° to the film's normal, its twofold axis at about 55° to the film's normal and the normal within its obtuse angle.", "mean_static_permittivity": {"r²SCAN+rVV10": 22.5, "r²SCAN": 22.9, "PBEsol": 23.2, "LDA": 21.9}, "static_permittivity_normal_to_the_film": {"r²SCAN+rVV10": 23.8, "r²SCAN": 24.1, "PBEsol": 24.4, "LDA": 22.9}, "static_permittivity's_principal_values": {"r²SCAN+rVV10": [20.4, 22.7, 24.4], "r²SCAN": [20.2, 23.5, 24.8], "PBEsol": [20.6, 23.8, 25.4], "LDA": [19.9, 22.1, 23.8]}, "mean_optical_permittivity": {"r²SCAN+rVV10": 5.19, "r²SCAN": 5.16, "PBEsol": 5.67, "LDA": 5.66}, "gap_eV": {"r²SCAN+rVV10": 2.63, "r²SCAN": 2.61, "PBEsol": 2.34, "LDA": 2.37, "HSE06": 4.27}, "lattice_constants_A": {"r²SCAN+rVV10": [5.122, 5.34, 4.984], "r²SCAN": [5.143, 5.351, 4.995], "PBEsol": [5.11, 5.332, 4.968], "LDA": [5.06, 5.296, 4.935]}, "what_explains_them_in_r²SCAN+rVV10": {"angles_deg": [89.7, 94.6, 90.2], "volume_per_cation_site_A3": 33.98, "density_g_per_cm3": 6.172, "by_element": {"Ce": {"coordination": 6.6, "bond_A": 2.249, "bader_charge_e": 2.4, "mean_born_charge_e": 5.65, "shift_against_O_pm_per_MV_per_cm": 0.64}, "Zr": {"coordination": 6.7, "bond_A": 2.139, "bader_charge_e": 2.68, "mean_born_charge_e": 5.35, "shift_against_O_pm_per_MV_per_cm": 0.62}, "O": {"coordination": 3.3, "bond_A": 2.14, "bader_charge_e": -1.33, "mean_born_charge_e": -2.68}}, "mean_stress_in_the_plane_GPa": -4.2, "effective_polar_frequency_per_cm": 331, "ions'_part_of_the_permittivity_33": {"linear": 18.1, "between fields of ±1 MV/cm": 18.1}}}}, "changes": {"from": "ZrO2 with Ce on 6.25% of the cation sites, as a (111) film at 0% biaxial strain", "the polar phase's static permittivity normal to the film": {"r²SCAN+rVV10": 0.5, "r²SCAN": 0.5, "PBEsol": 0.4, "LDA": 0.4, "methods_agree_on_the_sign": "yes"}, "the polar phase's e33, in C/m²": {"r²SCAN+rVV10": 0.1, "r²SCAN": 0.05, "PBEsol": 0.1, "LDA": 0.16, "methods_agree_on_the_sign": "yes"}, "the polar phase's d33 with its plane clamped, in pm/V": {"r²SCAN+rVV10": 0.6, "r²SCAN": 0.63, "PBEsol": 0.67, "LDA": 0.69, "methods_agree_on_the_sign": "yes"}, "the tetragonal phase's static permittivity normal to the film, with its fourfold axis at about 55° to the film's normal": {"r²SCAN+rVV10": -9.4, "r²SCAN": -14.5, "PBEsol": -9.7, "LDA": -4.4, "methods_agree_on_the_sign": "yes"}}, "r²SCAN+rVV10_structure_of_the_polar_phase": {"cell_A": [[10.62, -0.055, -0.064], [-0.063, 10.222, -0.064], [-0.063, -0.055, 10.258]], "fractional_positions": {"Ce": "0.9895 0.9980 0.9948; 0.7597 0.4984 0.7459", "Zr": "0.9851 0.9901 0.5007; 0.0172 0.7559 0.7461; 0.0162 0.7570 0.2481; 0.9856 0.4897 0.0026; 0.9865 0.4903 0.4970; 0.0158 0.2614 0.7485; 0.0139 0.2604 0.2532; 0.7616 0.9922 0.7472; 0.7660 0.9918 0.2525; 0.7349 0.7609 0.0054; 0.7348 0.7599 0.4978; 0.7656 0.4931 0.2497; 0.7332 0.2595 0.0002; 0.7343 0.2532 0.4968; 0.4840 0.9920 0.0022; 0.4834 0.9892 0.5004; 0.5135 0.7599 0.7525; 0.5142 0.7576 0.2490; 0.4847 0.4914 0.0016; 0.4845 0.4890 0.5008; 0.5123 0.2537 0.7491; 0.5144 0.2575 0.2492; 0.2652 0.9912 0.7512; 0.2659 0.9929 0.2518; 0.2375 0.7544 0.0004; 0.2356 0.7569 0.5000; 0.2667 0.4920 0.7503; 0.2667 0.4930 0.2527; 0.2364 0.2616 0.0025; 0.2352 0.2559 0.5008", "O": "0.8603 0.8569 0.8715; 0.8855 0.8559 0.6239; 0.8643 0.8576 0.3754; 0.8809 0.8535 0.1292; 0.9378 0.5949 0.8259; 0.8250 0.5948 0.5584; 0.9363 0.5895 0.3170; 0.8167 0.5906 0.0688; 0.8701 0.3506 0.8781; 0.8872 0.3544 0.6198; 0.8629 0.3576 0.3737; 0.8854 0.3597 0.1271; 0.9271 0.0933 0.8056; 0.8140 0.0864 0.5638; 0.9335 0.0924 0.3220; 0.8132 0.0970 0.0773; 0.6122 0.8981 0.8759; 0.6330 0.8887 0.6243; 0.6134 0.8915 0.3759; 0.6344 0.8952 0.1265; 0.6776 0.6687 0.8304; 0.5765 0.6486 0.5823; 0.6831 0.6593 0.3210; 0.5684 0.6584 0.0751; 0.6074 0.3864 0.8777; 0.6295 0.3824 0.6187; 0.6137 0.3925 0.3729; 0.6354 0.3936 0.1244; 0.6810 0.1580 0.8215; 0.5685 0.1515 0.5745; 0.6805 0.1574 0.3210; 0.5656 0.1597 0.0726; 0.3649 0.8569 0.8748; 0.3852 0.8566 0.6246; 0.3628 0.8574 0.3743; 0.3876 0.8586 0.1249; 0.4341 0.5919 0.8256; 0.3208 0.5923 0.5729; 0.4341 0.5934 0.3262; 0.3201 0.5925 0.0757; 0.3617 0.3573 0.8743; 0.3848 0.3563 0.6247; 0.3636 0.3571 0.3747; 0.3858 0.3587 0.1254; 0.4290 0.0924 0.8252; 0.3180 0.0921 0.5757; 0.4326 0.0926 0.3251; 0.3157 0.0931 0.0746; 0.1207 0.8845 0.8691; 0.1360 0.8924 0.6226; 0.1134 0.8917 0.3748; 0.1423 0.8864 0.1277; 0.1851 0.6550 0.8215; 0.0713 0.6561 0.5725; 0.1830 0.6567 0.3238; 0.0689 0.6590 0.0708; 0.1163 0.3930 0.8759; 0.1362 0.3915 0.6252; 0.1156 0.3921 0.3761; 0.1367 0.3986 0.1264; 0.1750 0.1509 0.8310; 0.0688 0.1576 0.5721; 0.1821 0.1573 0.3243; 0.0706 0.1710 0.0793"}}, "run_times": ["one phase's search with PET-MAD, and its r²SCAN+rVV10 relaxations in our DFT code, 6 runs (96 atoms): 202 to 366 s each on 4 vCPUs (AMD EPYC).", "one phase's r²SCAN+rVV10 relaxations in our DFT code as a clamped film, with starts and steps from PET-MAD, 3 runs (96 atoms): 248 to 714 s each on 8 vCPUs (AMD EPYC, Intel Xeon).", "r²SCAN+rVV10 relaxations and responses to fields and strains, for 3 phases, in our DFT code (96 atoms): 5,602 s on 16 vCPUs (Intel Xeon).", "the phases relaxed again in r²SCAN, in our DFT code, with steps from PET-MAD (96 atoms): 413 s on 8 vCPUs (Intel Xeon).", "r²SCAN relaxations and responses to fields and strains, for 3 phases, in our DFT code (96 atoms): 3,097 s on 16 vCPUs (Intel Xeon).", "the phases relaxed again in PBEsol, in our DFT code, with steps from PET-MAD (96 atoms): 268 s on 8 vCPUs (Intel Xeon).", "PBEsol relaxations and responses to fields and strains, for 3 phases, in our DFT code (96 atoms): 1,756 s on 16 vCPUs (Intel Xeon).", "the phases relaxed again in LDA, in our DFT code, with steps from PET-MAD (96 atoms): 146 s on 8 vCPUs (AMD EPYC).", "LDA relaxations and responses to fields and strains, for 3 phases, in our DFT code (96 atoms): 1,207 s on 16 vCPUs (Intel Xeon).", "HSE06 single points in our DFT code, with a search for lower electronic states (96 atoms): 2,007 s on 16 vCPUs (Intel Xeon)."]}